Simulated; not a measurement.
{"formula": "ZnH2Cl2", "space_group": "P4_2/mmc", "property": "effective masses", "method": {"name": "r²SCAN+rVV10 without spin–orbit coupling or phonons, as the bare bands' conductivity masses, averaged over each edge's carriers at 300 K", "program": "The DFT code and BoltzTraP2 26.3.1", "known_error": "In our tests against HSE06 with spin–orbit coupling, r²SCAN's mean masses were 8% off for the electrons of 12 semiconductors and 13% off for the holes of nine, which were mostly too light."}, "notes": ["A carrier's mass is the harmonic mean over directions.", "The distance to the next band is the least at one k-point, among the states within 0.1 eV of the edge.", "Spin–orbit coupling splits a degenerate valence top, and can make the holes' density-of-states mass lighter.", "Values are capped at 50 mₑ. A heavier mass is only rough, and the interpolation's noise can make it far too light.", "The remaining notes are on the crystal's structure and ground state.", "The gap in r²SCAN+rVV10 is typically 20 to 30% too narrow, by our tests."], "structure": {"cell": {"a": 3.668, "c": 13.462}, "sites": [["Zn", "2e", 0, 0, 0.25], ["H", "4k", 0.1015, 0.5, 0.5], ["Cl", "4i", 0, 0.5, 0.15]], "relaxed_in": "r²SCAN+rVV10", "starting_structure": "a calculated one from the Alexandria database"}, "values": {"electron_mass_mₑ": 0.71, "electron_masses_by_direction_mₑ": {"in the ab plane": 0.52, "along c": 3.0}, "electron_density_of_states_mass_mₑ": 0.88, "effective_density_of_conduction_states_at_300_K_per_cm3": 2.1e+19, "conduction_bottom_at": "Γ", "distance_to_the_next_conduction_band_eV": 0.0, "hole_mass_mₑ": 2.9, "hole_masses_by_direction_mₑ": {"in the ab plane": 1.9, "along c": "over 50"}, "hole_density_of_states_mass_mₑ": 14, "effective_density_of_valence_states_at_300_K_per_cm3": 1.3e+21, "valence_top_at": "Γ", "distance_to_the_next_valence_band_eV": 0.0}, "ground_state": {"method": "r²SCAN+rVV10", "program": "dft", "energy_above_hull_meV_per_atom": 6, "magnetic_order": "none"}, "notes_on_the_results": {"notes": ["Holes, whose edge lies at Γ: 1.93 mₑ in the ab plane and 110 along c, with a harmonic mean of 2.87. Their density-of-states mass, with all bands and valleys, is 13.9 mₑ. Two bands meet at the edge, to within 5 meV.", "The remaining notes are on the crystal's structure and ground state.", "The crystal's relaxation began in space group C2/c with 10 atoms in the primitive cell, and ended within 0.03 Å of the higher symmetry of space group P4_2/mmc."]}, "run_times": {"this_property": ["r²SCAN+rVV10 single point with band energies, 5 runs (10 atoms, 50 k-points): from 5 s (bands at 86 k-points) to 15 s (bands at 320 k-points) on 16 vCPUs (AMD EPYC), summing to 46 s.", "r²SCAN+rVV10 single point with band energies (10 atoms, 50 k-points, bands at 1 k-point): 4 s on 4 vCPUs (AMD EPYC).", "BoltzTraP2, band interpolation and Boltzmann transport (10 atoms, 8 bands, 596 irreducible k-points): 7 s on 4 vCPUs (Intel Xeon).", "Together these used 13 vCPU-minutes."]}}